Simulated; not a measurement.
{"material": "amorphous SiO₂/largely crystalline HfO₂ with an oxide layer of 75% Zr and 25% Ta", "family": "dipole layers between amorphous silica and largely crystalline hafnia", "design": {"dopant": "Zr", "codopant": "Ta", "share": 25}, "added_cations_1e14_per_cm2": {"Ta": 1.81, "Zr": 5.44}, "method": "Learned potentials made this structure. NEP89 quenched the two films, and PET-MAD relaxed them, and then, with every mass set to 25 u, melted the middle of the stack at 5000 K, held it at 3200 K for 4.5 ps, cooled it to 1400 K in 9 ps and then to 100 K, and relaxed it. r²SCAN at 500 eV (PAW, Γ point, dipole correction) then relaxed it for up to 12 steps, towards 0.12 eV/Å. Atoms tagged 0 stayed where the potentials put them, and those tagged 2 moved as one body. The undoped stacks' and crystalline oxides' values were calculated beforehand in the DFT code, with the same PAW files. A threshold shift is the vacuum step of a blank, which is the same stack with a layer of HfO₂, less this stack's.", "check_against_measurements": "This method missed its check: for six elements, differences between mean shifts were 0.32 V off, where 0.25 was allowed and predicting no change gives 0.44. That supports a large change's direction, and not its size. The other quantities are unchecked. No measured shift was compared for Zr.", "limits": "There is no silicon channel, gate metal or fixed charge, and the layer was put at the interface by hand. The potentials have no explicit long-range electrostatics. PET-MAD's energies favour large dipoles more than r²SCAN's do, so it probably exaggerates differences between layers. The slab's free faces can set its gap. The melt's height is fixed by an assumed volume for each oxide, which the added thickness mostly repeats.", "note": "This is one small glass. Its step scatters from glass to glass by 0.6 to 1.2 V, depending on the layer, so only the mean of many is a prediction. A state's shares are as the DFT code divides it among the atoms, and another division would give other shares.", "zero_of_the_shifts": "The blank only adds HfO₂ to HfO₂, which should shift nothing, yet its vacuum step lies 0.26 ± 0.05 V from that of the stack with no layer, for an unknown cause. So the zero of these shifts is unsure by about that much, and those from the blank were mostly more negative than the measured ones. This layer's mean shift is negative from the blank and positive from the stack with no layer, so the calculation doesn't show which way it moves a threshold.", "threshold_shift_of_all_cells_V": {"mean": -0.126, "standard_error": 0.059, "cells": 127, "mean_from_the_stack_with_no_layer": 0.139}, "r2SCAN": {"vacuum_step_hafnia_less_silica_eV": -1.345, "slab_gap_eV": 3.89, "highest_filled_state_shares": {"O": 0.95, "Si": 0.0, "Hf": 0.04, "Zr": 0.01, "Ta": 0.0}, "lowest_empty_state_shares": {"O": 0.37, "Si": 0.0, "Hf": 0.17, "Zr": 0.25, "Ta": 0.21}, "threshold_shift_V": 0.394, "largest_force_left_eV_per_angstrom": 0.092, "dopants": {"Ta": {"effective_coordination_number": 4.5, "oxygen_bond_angstrom": 1.893, "share_of_its_oxygens_on_Si": 0.25, "share_of_its_oxygens_on_Hf": 0.38}, "Zr": {"effective_coordination_number": 4.54, "oxygen_bond_angstrom": 2.031, "share_of_its_oxygens_on_Si": 0.31, "share_of_its_oxygens_on_Hf": 0.58}}, "Si_O_Si_bridges": 43, "oxygens_on_one_Si": 10, "O_O_bonds": 0}, "structure_from_the_learned_potentials": {"cell_angstrom": [10.5, 10.5, 29.0], "elements": "O O O O Si O O Si O O O Si O O Si O O Si O O O O O O O O O O Si O Si O Si O O Si O Si O O O O Si O Si O O Si O O Si Si Si O O Si O O O O O Si Si O Si Si O Si Si Si O O O O O O O O O O Hf Hf Hf Hf Hf O Hf O O Hf Hf O O O O O O O O Hf O O O Hf Hf O Hf O O Hf Hf O Hf O O Hf O O O O O O Hf O O Hf Hf Hf O O Hf Hf Hf O Hf O O O O O O O O O Zr O O O O Zr O Ta O O Ta Zr O Zr O O O O Zr Zr O O O O O", "tags": "0100001010110000100011001011011001110111011010101010100011111110001101102121212122212111221212222211221212211112222121111221121121112222111112211111111111111111111111111", "positions_angstrom": [[1.927, 1.31, 7.506], [7.932, 7.997, 12.541], [3.949, 4.829, 5.735], [0.362, 1.265, 5.385], [1.901, 1.433, 5.873], [4.692, 8.739, 5.251], [5.044, 3.964, 12.859], [2.369, 4.428, 5.865], [10.34, 1.496, 12.412], [0.579, 6.617, 7.309], [3.653, 6.528, 11.681], [4.547, 4.661, 9.434], [9.398, 4.539, 7.086], [5.057, 4.369, 7.935], [8.849, 8.543, 5.93], [2.846, 0.21, 5.359], [2.043, 8.147, 10.405], [0.757, 1.27, 8.622], [10.086, 7.746, 5.209], [2.122, 8.178, 5.73], [9.904, 9.338, 11.214], [8.651, 4.202, 10.674], [7.41, 8.107, 5.298], [7.438, 3.297, 8.311], [3.727, 3.68, 10.403], [5.612, 6.641, 6.544], [4.607, 7.984, 9.42], [0.288, 5.233, 14.722], [5.364, 5.053, 6.505], [0.779, 3.863, 11.718], [3.612, 0.973, 12.951], [6.166, 9.104, 7.369], [8.04, 3.655, 6.834], [2.477, 2.008, 12.242], [0.237, 5.023, 9.443], [8.712, 7.471, 8.925], [9.86, 1.13, 7.818], [0.554, 8.86, 10.09], [4.867, 0.982, 11.91], [0.868, 2.14, 9.954], [2.357, 2.89, 5.311], [7.786, 8.32, 9.932], [8.403, 8.326, 14.064], [6.804, 4.389, 6.024], [0.994, 2.243, 11.574], [1.598, 4.3, 7.32], [2.529, 4.054, 14.033], [5.981, 8.136, 6.061], [7.235, 10.281, 11.459], [1.528, 5.65, 5.11], [5.593, 10.202, 11.19], [9.491, 1.085, 6.231], [7.531, 4.535, 9.492], [8.904, 10.156, 5.779], [3.611, 9.394, 7.557], [0.962, 7.053, 5.791], [4.504, 8.025, 14.812], [10.224, 7.592, 9.501], [8.093, 5.965, 8.856], [0.889, 10.196, 9.246], [6.065, 4.834, 10.122], [8.275, 9.016, 11.319], [3.4, 7.21, 10.171], [8.875, 8.168, 7.505], [4.966, 9.235, 8.448], [0.256, 5.11, 7.824], [3.423, 5.872, 9.25], [10.151, 4.813, 10.947], [3.306, 9.262, 5.957], [0.258, 6.414, 13.549], [5.343, 10.359, 9.566], [8.444, 2.309, 6.011], [2.569, 6.722, 23.828], [2.62, 0.241, 20.288], [2.565, 1.473, 23.831], [0.764, 4.422, 17.228], [6.067, 9.162, 23.887], [9.986, 2.885, 19.672], [4.314, 1.512, 21.877], [3.547, 8.184, 19.491], [9.568, 5.351, 22.356], [4.317, 2.765, 23.461], [0.818, 8.014, 23.458], [10.481, 6.284, 16.537], [7.816, 8.015, 23.458], [9.612, 7.271, 14.393], [0.841, 4.381, 19.284], [9.548, 0.206, 20.302], [7.816, 1.515, 21.876], [0.817, 2.764, 23.459], [0.816, 0.996, 19.56], [2.568, 9.163, 23.89], [0.895, 9.202, 19.063], [0.819, 4.236, 22.07], [0.813, 1.514, 21.875], [2.568, 3.914, 23.888], [9.566, 6.719, 23.829], [7.814, 6.764, 21.874], [6.366, 4.673, 15.247], [2.21, 8.358, 17.652], [6.065, 6.721, 23.828], [9.567, 3.91, 23.882], [1.008, 7.905, 16.203], [2.57, 0.101, 22.362], [0.3, 7.607, 20.043], [6.067, 1.472, 23.831], [6.067, 5.351, 22.357], [3.837, 7.136, 17.293], [9.8, 5.598, 20.197], [7.735, 6.501, 19.167], [4.096, 3.051, 19.851], [7.817, 9.488, 22.071], [6.067, 0.101, 22.361], [9.568, 9.159, 23.882], [6.068, 3.913, 23.885], [7.807, 9.784, 19.575], [4.315, 6.762, 21.871], [5.249, 9.844, 17.171], [6.147, 6.233, 17.646], [5.996, 6.0, 20.226], [5.997, 2.906, 20.417], [4.317, 4.236, 22.071], [4.317, 8.013, 23.458], [6.989, 8.389, 18.458], [0.13, 1.129, 17.68], [7.818, 2.765, 23.459], [4.228, 10.064, 19.28], [6.427, 4.235, 17.176], [4.317, 9.486, 22.072], [2.747, 5.153, 20.129], [4.154, 1.118, 16.572], [4.334, 6.272, 19.14], [9.569, 0.101, 22.359], [0.821, 9.487, 22.072], [2.568, 5.35, 22.358], [7.817, 4.237, 22.069], [6.032, 10.316, 20.265], [7.624, 4.4, 18.926], [2.876, 10.215, 17.559], [8.932, 8.096, 19.951], [8.338, 3.375, 16.748], [9.568, 1.469, 23.831], [0.816, 6.762, 21.874], [1.062, 6.584, 18.5], [5.718, 8.011, 16.475], [2.601, 2.308, 16.416], [7.321, 8.264, 15.227], [10.134, 5.997, 12.069], [7.856, 1.177, 18.551], [5.95, 3.013, 14.308], [4.293, 1.493, 14.359], [9.139, 1.164, 13.912], [7.652, 2.178, 13.526], [1.671, 7.136, 13.379], [8.957, 1.676, 17.02], [1.357, 3.425, 15.47], [2.029, 2.728, 19.523], [3.327, 4.456, 12.247], [5.674, 2.459, 16.347], [9.112, 9.796, 13.787], [4.604, 4.286, 18.377], [8.257, 0.65, 15.682], [7.892, 2.785, 20.036], [3.491, 8.194, 13.2], [2.834, 10.1, 13.231], [4.42, 1.538, 18.599], [8.848, 6.468, 17.482], [4.914, 8.922, 11.904], [10.289, 2.115, 15.11]]}, "structure_after_r2SCAN": {"cell_angstrom": [10.5, 10.5, 29.0], "elements": "O O O O Si O O Si O O O Si O O Si O O Si O O O O O O O O O O Si O Si O Si O O Si O Si O O O O Si O Si O O Si O O Si Si Si O O Si O O O O O Si Si O Si Si O Si Si Si O O O O O O O O O O Hf Hf Hf Hf Hf O Hf O O Hf Hf O O O O O O O O Hf O O O Hf Hf O Hf O O Hf Hf O Hf O O Hf O O O O O O Hf O O Hf Hf Hf O O Hf Hf Hf O Hf O O O O O O O O O Zr O O O O Zr O Ta O O Ta Zr O Zr O O O O Zr Zr O O O O O", "tags": "0100001010110000100011001011011001110111011010101010100011111110001101102121212122212111221212222211221212211112222121111221121121112222111112211111111111111111111111111", "positions_angstrom": [[1.927, 1.31, 7.506], [7.852, 8.194, 12.485], [3.949, 4.829, 5.735], [0.362, 1.265, 5.385], [1.901, 1.433, 5.873], [4.692, 8.739, 5.251], [5.023, 4.222, 12.758], [2.369, 4.428, 5.865], [10.396, 1.616, 12.327], [0.579, 6.617, 7.309], [3.636, 6.68, 11.658], [4.533, 4.704, 9.414], [9.398, 4.539, 7.086], [5.057, 4.369, 7.935], [8.849, 8.543, 5.93], [2.846, 0.21, 5.359], [2.033, 8.204, 10.33], [0.757, 1.27, 8.622], [10.086, 7.746, 5.209], [2.122, 8.178, 5.73], [9.866, 9.408, 11.159], [8.623, 4.255, 10.667], [7.41, 8.107, 5.298], [7.438, 3.297, 8.311], [3.683, 3.754, 10.372], [5.612, 6.641, 6.544], [4.649, 8.008, 9.438], [0.264, 5.607, 14.627], [5.364, 5.053, 6.505], [0.748, 4.0, 11.678], [3.674, 1.239, 12.875], [6.166, 9.104, 7.369], [8.04, 3.655, 6.834], [2.51, 2.272, 12.225], [0.21, 5.075, 9.43], [8.683, 7.491, 8.925], [9.86, 1.13, 7.818], [0.527, 8.891, 10.069], [4.872, 1.182, 11.778], [0.92, 2.21, 9.905], [2.357, 2.89, 5.311], [7.747, 8.376, 9.886], [8.354, 8.638, 13.959], [6.804, 4.389, 6.024], [1.033, 2.395, 11.514], [1.598, 4.3, 7.32], [2.487, 4.414, 13.963], [5.981, 8.136, 6.061], [7.218, 10.442, 11.311], [1.528, 5.65, 5.11], [5.575, 10.377, 11.093], [9.491, 1.085, 6.231], [7.507, 4.555, 9.477], [8.904, 10.156, 5.779], [3.611, 9.394, 7.557], [0.962, 7.053, 5.791], [4.472, 8.401, 14.709], [10.197, 7.617, 9.501], [8.065, 5.988, 8.842], [0.889, 10.227, 9.248], [6.046, 4.876, 10.1], [8.227, 9.152, 11.229], [3.39, 7.273, 10.135], [8.875, 8.168, 7.505], [4.966, 9.235, 8.448], [0.256, 5.11, 7.824], [3.423, 5.935, 9.216], [10.099, 4.917, 10.924], [3.306, 9.262, 5.957], [0.195, 6.712, 13.407], [5.294, 10.446, 9.478], [8.444, 2.309, 6.011], [2.598, 7.404, 23.62], [2.648, 0.898, 20.082], [2.594, 2.155, 23.623], [0.794, 4.995, 17.11], [6.096, 9.844, 23.678], [10.019, 3.561, 19.561], [4.343, 2.194, 21.668], [3.492, 8.786, 19.34], [9.597, 6.033, 22.148], [4.346, 3.448, 23.252], [0.848, 8.696, 23.25], [10.511, 6.834, 16.354], [7.845, 8.697, 23.25], [9.594, 7.617, 14.281], [0.871, 5.04, 19.146], [9.566, 0.875, 20.096], [7.846, 2.197, 21.668], [0.847, 3.446, 23.251], [0.842, 1.676, 19.384], [2.597, 9.845, 23.682], [0.895, 9.87, 18.818], [0.848, 4.918, 21.862], [0.842, 2.196, 21.666], [2.597, 4.596, 23.68], [9.595, 7.401, 23.62], [7.844, 7.447, 21.665], [6.409, 5.18, 15.034], [2.212, 8.934, 17.448], [6.095, 7.403, 23.62], [9.597, 4.592, 23.673], [1.084, 8.42, 15.955], [2.599, 0.783, 22.153], [0.339, 8.294, 19.836], [6.096, 2.154, 23.623], [6.096, 6.033, 22.149], [3.845, 7.698, 17.19], [9.796, 6.284, 20.003], [7.798, 7.102, 18.99], [4.157, 3.584, 19.652], [7.846, 10.17, 21.862], [6.096, 0.783, 22.152], [9.597, 9.841, 23.674], [6.097, 4.595, 23.677], [7.82, 10.408, 19.374], [4.344, 7.444, 21.663], [5.276, 10.396, 17.014], [6.188, 6.806, 17.458], [6.047, 6.6, 20.041], [6.048, 3.582, 20.258], [4.346, 4.918, 21.863], [4.346, 8.695, 23.25], [6.958, 8.968, 18.346], [0.171, 1.889, 17.506], [7.847, 3.448, 23.251], [4.246, 10.629, 19.112], [6.428, 4.835, 16.985], [4.346, 10.168, 21.864], [2.731, 5.866, 19.963], [4.208, 1.632, 16.393], [4.343, 6.874, 19.026], [9.598, 0.783, 22.15], [0.85, 10.169, 21.864], [2.597, 6.033, 22.15], [7.846, 4.919, 21.861], [6.06, 10.963, 20.068], [7.679, 4.991, 18.679], [2.914, 10.777, 17.377], [8.974, 8.758, 19.745], [8.343, 3.938, 16.47], [9.597, 2.151, 23.623], [0.845, 7.444, 21.666], [1.067, 7.23, 18.312], [5.699, 8.535, 16.354], [2.648, 2.802, 16.281], [7.301, 8.647, 15.135], [10.052, 6.148, 11.992], [7.882, 1.807, 18.352], [6.064, 3.46, 14.189], [4.39, 1.819, 14.237], [9.117, 1.476, 13.785], [7.693, 2.532, 13.322], [1.572, 7.469, 13.177], [8.973, 2.265, 16.794], [1.305, 3.846, 15.415], [2.066, 3.398, 19.36], [3.273, 4.642, 12.183], [5.693, 3.022, 16.207], [9.005, 10.108, 13.658], [4.624, 4.892, 18.224], [8.258, 1.084, 15.572], [7.929, 3.396, 19.826], [3.451, 8.455, 13.107], [2.87, 10.384, 13.165], [4.471, 2.096, 18.428], [8.895, 7.095, 17.305], [4.896, 9.117, 11.83], [10.249, 2.539, 14.942]]}, "run_times": ["melt and quench of 2 cells with the learned potential PET-MAD, 64 runs (169 atoms): 3,575 to 5,745 s each on 4 vCPUs (AMD EPYC).", "r²SCAN relaxation, 128 runs (169 atoms): 101 to 1,097 s each on 16 vCPUs (AMD EPYC, Intel Xeon).", "HSE06 single point, 4 runs (169 atoms): 649 to 826 s each on 16 vCPUs (AMD EPYC, Intel Xeon)."]}